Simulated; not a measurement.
{"formula": "PbGe(PO4)2", "space_group": "C2/m", "property": "orbital make-up of the electronic states", "method": {"name": "r²SCAN, with Löwdin's projections of the states", "program": "our DFT code", "known_error": "In our tests on 61 crystals, our DFT code and VASP agreed within 0.05 eV on a centre and 1 point on a share nine times in ten, but another choice of orbitals often changes a share by 10 to 60% of itself, and typically moves a centre by 0.1 eV, or by 0.3 for an early metal's d and 0.7 for a metal's p."}, "notes": ["Our DFT code projects the states on free atoms' orbitals, made orthogonal by Löwdin's method, and our own script averages over energy, so counts and shares are approximate.", "A shell's centre is the mean energy of the middle 80% of its filled states, over all its element's atoms, and its marks are the means around their 10% and 90% points. Its count includes its share of the bonds, so a formally empty shell has one too.", "What a shell has below the lowest energy that is counted, as in the 2s bands of N, O and F, is left out, so its count can be short.", "Energies are from the valence-band top, and states are counted down to −12 eV, or −17 for Pb 6s and Ge 4s. A shell may have gaps between its marks, so its centre is a mean and needn't be a level. Weight in a distant band can pull a mark far out, and the centre too.", "The shares of the highest filled and the lowest empty state are means over any states that are degenerate with them. Those within 0.3 eV can differ, since a flatter band nearby can outweigh that state.", "The rest of the states lies in shells that aren't named, such as most elements' outer s, or in no orbital, as between the atoms.", "These states are calculated without spin–orbit coupling, which would split Pb 6p.", "The remaining notes are on the crystal's structure and ground state.", "The gap in r²SCAN is typically 20 to 30% too narrow, by our tests.", "With spin–orbit coupling a gap in r²SCAN is usually too narrow, so it needn't be nearer the real one than the gap without."], "caution": "The crystal's structure or ground state is in some doubt; see the notes after the results.", "values": {"filled_shells": {"Pb 6s": {"electrons_per_atom": 2.0, "centre_eV": -4.8, "lower_mark_eV": -6.9, "upper_mark_eV": -0.7}, "Pb 6p": {"electrons_per_atom": 0.7, "centre_eV": -3.31, "lower_mark_eV": -5.5, "upper_mark_eV": -1.5}, "Ge 4s": {"electrons_per_atom": 0.6, "centre_eV": -9.73, "lower_mark_eV": -11.0, "upper_mark_eV": -4.9}, "Ge 4p": {"electrons_per_atom": 1.0, "centre_eV": -6.7, "lower_mark_eV": -8.8, "upper_mark_eV": -3.1}, "P 3p": {"electrons_per_atom": 1.1, "centre_eV": -5.25, "lower_mark_eV": -7.9, "upper_mark_eV": -2.5}, "O 2p": {"electrons_per_atom": 5.0, "centre_eV": -2.92, "lower_mark_eV": -7.2, "upper_mark_eV": -0.6}}, "shares_within_0.3_eV_of_the_valence_band_top_percent": {"O 2p": 95, "Pb 6s": 3, "the rest": 1}, "shares_within_0.3_eV_of_the_conduction_band_bottom_percent": {"Pb 6p": 45, "Ge 4s": 19, "O 2p": 8, "P 3p": 6, "the rest": 22}, "shares_of_the_highest_filled_state_percent": {"O 2p": 99, "the rest": 1}, "shares_of_the_lowest_empty_state_percent": {"Pb 6p": 37, "Ge 4s": 21, "O 2p": 6, "P 3p": 5, "the rest": 31}}, "structure": {"cell": {"a": 7.89, "b": 5.099, "c": 7.424, "beta": 94.01}, "sites": [["Pb", "2a", 0, 0, 0], ["Ge", "2c", 0, 0, 0.5], ["P", "4i", 0.3666, 0, 0.7049], ["O", "4i", 0.2303, 0, 0.5491], ["O", "4i", 0.3092, 0, 0.8946], ["O", "8j", 0.0198, 0.2529, 0.3163]], "relaxed_in": "r²SCAN", "starting_structure": "a calculated one, made by putting other elements into a structure from the Materials Project or the Crystallography Open Database and relaxing it with the learned potential PET-OMat"}, "ground_state": {"method": "r²SCAN", "program": "our DFT code", "energy_above_hull_meV_per_atom": 5, "magnetic_order": "none"}, "notes_on_the_results": {"notes": ["The remaining notes are on the crystal's structure and ground state.", "The crystal lies 5 meV per atom above another structure of this formula, one built by analogy with a form of CaGeP₂O₈, in space group C2/c."]}, "run_times": {"this_property": ["Our DFT code, r²SCAN single point with density of states (12 atoms, 144 k-points, 1,352-point k-mesh for the density of states): 28 s on 16 vCPUs (Intel Xeon)."]}}